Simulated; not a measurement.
{"formula": "CaInF3", "space_group": "R3m", "property": "Bader charges", "method": {"name": "r²SCAN, with Bader's analysis of the density", "program": "our DFT code", "known_error": "In our tests on over 100 crystals, our DFT code's and VASP's mean charges of an element differed by 0.01 e in the median, and by about 0.3 e at most, in perchlorates, where our DFT code's match a calculation with all the electrons."}, "notes": ["A Bader charge is not an oxidation state: in a salt it's usually smaller, and in an alloy it also counts how the atoms share the space.", "Our own script averages the atoms' charges, and gives any maximum of the density on a bond between two like atoms of a non-metal or metalloid to those atoms.", "The remaining notes are on the crystal's structure and ground state.", "The gap of a halide in r²SCAN is typically 25 to 35% too narrow, by our tests."], "values": {"mean_charges_e": {"Ca": 1.68, "In": 0.87, "F": -0.85}, "mean_basin_volumes_Å3": {"Ca": 12.1, "In": 29.3, "F": 15.5}}, "structure": {"cell": {"a": 6.429, "c": 7.362}, "sites": [["Ca", "3a", 0, 0, 0], ["In", "3a", 0, 0, 0.4591], ["F", "9b", 0.188, 0.812, 0.8898]], "relaxed_in": "r²SCAN", "starting_structure": "a calculated one from the Alexandria database"}, "ground_state": {"method": "r²SCAN", "program": "our DFT code", "energy_above_hull_meV_per_atom": 104, "magnetic_order": "none"}, "run_times": {"this_property": ["Our DFT code, r²SCAN single point with Bader charges (5 atoms, 500 k-points): 7 s on 4 vCPUs (AMD EPYC)."]}}